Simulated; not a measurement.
{"formula": "Cu3SbS4", "space_group": "Pmn2_1", "property": "lattice thermal conductivity", "of": {"temperature_K": 600}, "method": {"name": "the phonons' Boltzmann equation with three-phonon, four-phonon and isotope scattering but none by electrons, and wave-like tunnelling between branches, on forces from r²SCAN", "program": "The DFT code, phono3py 4.13 and FourPhonon 1.3, with our own scripts for the force constants", "known_error": "In our tests near 300 K, some in PBEsol, crystals that were too anharmonic for this method or had imaginary modes came out at 0.3 to 4 times the measured value."}, "notes": ["The crystal is taken as perfectly ordered, and any mixing of its elements on one kind of site, as in a solid solution, would usually lower the conductivity, and greatly if their masses differ widely.", "In r²SCAN the crystal has no gap, or one of under 0.1 eV. Heat that electrons carry, which is most of a good metal's, is left out, and so is their scattering of phonons. In our test, InAs, InSb and black phosphorus, whose calculated gaps are under 0.1 eV, came within 13% of their measured conductivities. Cu, TiC and θ-TaN came within 15% of the lattice's part in published calculations that have that scattering, but W was 4 times as high. Al was about 2 to 3.5 times as high as published even without it. TiN, HfN, TaC and NbC, which were checked for their high values, were 4 to 9 times as high as published lattice parts.", "An element's sites are numbered in the order in which the structure lists them.", "The supercells' electrons are smeared by 0.2 eV, which weakens any anomaly that comes from the Fermi surface.", "Wavevectors q are in the reciprocal axes of the conventional cell.", "The values leave out spin–orbit coupling.", "The remaining notes are on the crystal's structure and ground state.", "A real form can lie above another if it is made at high pressure or temperature. DFT can also misrank two forms, as r²SCAN puts rutile above anatase, and hcp Co above bcc.", "r²SCAN puts Cu's and Ag's filled d levels too high, so such a compound's gap is typically 0.6 to 1.1 eV too narrow, and can close."], "caution": "Some of these results are doubtful; see the notes after them.", "structure": {"cell": {"a": 7.551, "b": 6.544, "c": 6.266}, "sites": [["Cu", "2a", 0, 0.1664, 0], ["Cu", "4b", 0.2514, 0.3316, 0.499], ["Sb", "2a", 0, 0.8333, 0.5026], ["S", "2a", 0, 0.1802, 0.6356], ["S", "2a", 0, 0.8324, 0.1145], ["S", "4b", 0.2388, 0.3428, 0.1352]], "relaxed_in": "r²SCAN", "starting_structure": "a calculated one from the Materials Project"}, "values": {"conductivity_W_per_m_K": null}, "ground_state": {"method": "r²SCAN", "program": "dft", "energy_above_hull_meV_per_atom": 21, "magnetic_order": "none"}, "notes_on_the_results": {"notes": ["The conductivity isn't settled, since in displacements as large as thermal motion's at 600 K the cubic forces are 35.5% of the harmonic ones, and we trust force constants of the lattice at rest only up to 30%. Its phonons' widths are on average 6.8% of their frequencies. The fitted force constants give no imaginary phonon.", "The solution itself came to 2.44 W/(m K), as a mean over directions. That and the figures below may be far off, and count as no values. In our tests, crystals that were too anharmonic mostly came out at 0.4 to 0.9 times their measured conductivities, but CuI at 4 times. The force constants were fitted to the forces in 86 randomly displaced supercells, without the long-range forces of Born charges, which need a gap.", "By direction, the solution came to 2.48 W/(m K) along a, 2.34 along b and 2.50 along c.", "The heat capacity is 2.10 MJ/(m³ K). In displacements as large as classical thermal motion's, the cubic forces are 36% of the harmonic ones. The strongest bonds set that figure, which says little of a loosely held atom. Over all the modes, most of which carry little heat, the phonons' widths are on average 6.8% of their frequencies, and would be 4.3% without four-phonon scattering. Four-phonon collisions make 28% of the scattering of those that carry the heat.", "Half of the heat is carried by phonons below 38 cm⁻¹, and nine tenths below 81, in a spectrum that reaches 336 and whose widest gap runs from 151 to 230. Half is carried by free paths of over 46 nm, in modes that hold 0.43% of the heat capacity. Half is carried by phonons that are faster than 2.3 km/s, and half by those that live longer than 17 ps. These medians follow whichever modes still carry the heat, so more scattering can raise them.", "By frequency, 52% of the heat is carried below 40 cm⁻¹, and from there, in steps of 20 cm⁻¹, the shares are 29, 9, 4 and 4%, with 3% above 120. By branch, counted from the lowest at each wavevector, the first 6 carry 28, 27, 26, 2, 1 and 2%, and the other 42 together 13%.", "These are the 8 modes with the largest shares of the heat on this mesh of 441 wavevectors, each with its number of equivalent wavevectors, its frequency, speed and lifetime, and their joint share: branch 3 at q = (1/7, 0, 0), ×2, 31 cm⁻¹, 4.7 km/s, 46 ps, 5.1%; branch 3 at q = (0, 0, 1/9), ×2, 33 cm⁻¹, 5.5 km/s, 33 ps, 4.4%; branch 3 at q = (0, 1/7, 0), ×2, 36 cm⁻¹, 4.7 km/s, 29 ps, 3.8%; branch 3 at q = (1/7, 0, 1/9), ×4, 42 cm⁻¹, 4.7 km/s, 18 ps, 3.4%; branch 3 at q = (0, 1/7, 1/9), ×4, 45 cm⁻¹, 4.6 km/s, 13 ps, 2.5%; branch 2 at q = (1/7, 1/7, 1/9), ×8, 31 cm⁻¹, 2.6 km/s, 23 ps, 2.4%; branch 1 at q = (1/7, 1/7, 1/9), ×8, 27 cm⁻¹, 2.3 km/s, 29 ps, 2.4%; branch 3 at q = (1/7, 1/7, 0), ×4, 46 cm⁻¹, 4.4 km/s, 12 ps, 2.1%. The modes nearest Γ also stand for the longer waves that the mesh misses, so their shares, and those of the lowest frequencies, depend on the mesh. The four-phonon rates are sampled at random, so the lifetime and share of a mode that is scattered mostly that way can be far off.", "It would be 37% higher without four-phonon scattering, the same with one isotope of each element, and the same by relaxation times, which treat every collision as resisting the flow. Tunnelling between modes gives 10% of it, or 0.25 W/(m K), which is left out of the shares of the heat above. Our own correction for the longest sound waves, which phono3py's mesh samples poorly, gives 16% of the conductivity. In grains of 100 nm, whose walls scatter every phonon, it is 1.66 W/(m K), or 68% as much. Of the heat in those grains, tunnelling aside, half is carried below 45 cm⁻¹ and nine tenths below 97, and the lowest three branches carry 73%. With the bulk crystal's tunnelling, the conductivity within such a grain is 1.67 W/(m K) along a, 1.60 along b and 1.72 along c. Tunnelling isn't calculated again for the mean values without four-phonon scattering, with one isotope of each element and in grains, but is held at 0.25 W/(m K).", "By the fitted force constants, the lowest optical mode at Γ is 55 cm⁻¹, moving the atoms mostly along a, with 56% of its kinetic energy on Sb, 23% on S (22% on S3) and 22% on Cu (20% on Cu1); and the lowest mode of the waves that double the cell, at q = (0, 1/2, 0), is 46 cm⁻¹, moving the atoms mostly along a, with 52% of its kinetic energy on Cu (41% on Cu2 and 11% on Cu1), 26% on S (11% on S3) and 22% on Sb.", "At 600 K its phonons are strongly damped. Heat then also shifts their frequencies, which is left out, and can change the value by a third or more.", "A separate calculation of its harmonic spectrum, by frozen waves, found no imaginary mode at its own wavevectors.", "The remaining notes are on the crystal's structure and ground state.", "Another structure of this formula, a measured one (COD 9011133) in space group I-42m, lies 7 meV per atom below the crystal."]}, "run_times": {"this_property": ["Drawing of randomly displaced supercells: 2 s on 4 vCPUs (Intel Xeon).", "r²SCAN single point, 90 runs: from 24 s (48 atoms, 24 k-points) to 2.1 min (80 atoms, 18 k-points) on 16 vCPUs, summing to 78 min.", "phono3py and FourPhonon, phonon Boltzmann transport with three-phonon scattering and randomly sampled four-phonon processes, after a fit of force constants to given forces (16 atoms, 441 three-phonon q-points): 3.1 min on 16 vCPUs (Intel Xeon).", "Together these used 22 vCPU-hours."]}}